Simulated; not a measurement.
{"formula": "Co3B7O13I", "space_group": "R3c", "property": "magnetic ground state among collinear orders", "method": {"name": "r²SCAN+U (U = 2.3 eV on Co)", "program": "dft", "known_error": "On oxides and halides with a U in our tests, it told rightly whether a magnet has a net moment or is an antiferromagnet in 158 of 184, missed measured ordered moments by 0.3 μB on average, and gave an order to 10 of 11 that really have none. Its competing phases and elements may have used any of our builds. Put on one zero, their energies agreed within 0.13 meV per atom in nine of ten, but about one magnetic run in fifty ended in another state."}, "notes": ["The moments are spins alone, and a site's is that within a sphere whose radius is about 0.4 of its atom's shortest bond.", "A label such as O3 counts that element's sites, in the structure's order.", "The values with spin–orbit coupling rest on a further run, with no atom moved and the spins started along c. All the others leave it out.", "In our tests on oxides, the gap in r²SCAN with a U missed measured ones by 0.5 eV on average, and was about as often too wide as too narrow.", "With spin–orbit coupling a gap in r²SCAN+U is usually too narrow, so it needn't be nearer the real one than the gap without.", "With a U, an order of the d orbitals can distort a crystal far more than it really does."], "caution": "Some of these results are doubtful; see the notes after them.", "values": {"magnetic_order": "antiferromagnetic", "kind_of_order_is_decided_in_this_method": true, "net_moment_μB_per_formula_unit": 0.0, "site_moments_μB": {"Co": [2.58, -2.58], "O3": [0.03, -0.03]}, "with_spin_orbit": {"sizes_of_spin_moments_μB": {"Co": 2.58}}, "without_it_on_the_same_k_points": {"sizes_of_spin_moments_μB": {"Co": 2.58}}, "list_of_orders": [{"order": "the ground state's order (spins opposed in 2/3 of the Co–Co pairs at 3.99 Å, 1/3 at 4.33 Å, all of the other Co–Co pairs at 6.07 Å and all of the bridged Co–Co pairs at 6.09 Å)", "energy_meV_per_magnetic_atom": -8.6}, {"order": "spins opposed in none of the Co–Co pairs at 3.99 Å, all at 4.33 Å, all of the other Co–Co pairs at 6.07 Å and all of the bridged Co–Co pairs at 6.09 Å", "energy_meV_per_magnetic_atom": -8.6}, {"order": "spins opposed in 2/3 of the Co–Co pairs at 3.99 Å, 1/3 at 4.33 Å, 2/3 of the other Co–Co pairs at 6.07 Å and 2/3 of the bridged Co–Co pairs at 6.09 Å", "energy_meV_per_magnetic_atom": -6.1}, {"order": "parallel spins", "energy_meV_per_magnetic_atom": 0}]}, "structure": {"cell": {"a": 8.583, "c": 21.198}, "sites": [["Co", "18b", 0.0236, 0.5106, 0], ["B", "6a", 0, 0, 0.1014], ["B", "18b", 0.0026, 0.501, 0.2528], ["B", "18b", 0.1015, 0.2042, 0.4754], ["O", "6a", 0, 0, 0.4932], ["O", "18b", 0.0008, 0.1601, 0.6059], ["O", "18b", 0.0225, 0.2188, 0.9163], ["O", "18b", 0.0248, 0.4378, 0.6915], ["O", "18b", 0.0728, 0.3761, 0.134], ["I", "6a", 0, 0, 0.2573]], "relaxed_in": "r²SCAN+U (U = 2.3 eV on Co)", "starting_structure": "a measured one from the Crystallography Open Database"}, "ground_state": {"method": "r²SCAN+U", "program": "dft", "energy_above_hull_meV_per_atom": 0}, "notes_on_the_results": {"notes": ["By their coarse meshes of k-points, the list's energies can be several meV off.", "The crystal's relaxation began in space group F-43c with 48 atoms in the primitive cell, and didn't keep that symmetry.", "Spins are opposed in 2/3 of the Co–Co pairs at 3.99 Å and in 1/3 at 4.33 Å. The spins form alternating (101) layers, 3.5 Å apart. In the usual cubic axes of the undistorted crystal, they are (111) layers. The pairs that I bridges at over 140° are Co–I–Co at 6.09 Å (179°), all opposed.", "This is the lowest state found from 14 collinear starts. The list's distances and energies, per Co, are from rougher runs with fewer k-points, on the structure relaxed from parallel spins. With the full k-points, and relaxed only where that promised a gain, this state lies 8.6 meV per Co below parallel spins. Relaxing this order promised next to no gain, so its structure is the one to which the parallel start relaxed. The list leaves out further states, from −5.9 up.", "The electrons with a U may settle in several states, and this is the lowest that a search found in this cell. The orbitals with a U have less symmetry than the starting structure, and the atoms were free to follow. A run that starts from free atoms' orbitals, with high parallel spins, ends instead in a metal. That lies 134 meV per atom above the lowest state that a search of the orbitals finds, with both on a starting guess that a learned potential had relaxed and DFT hadn't.", "The ground state's band edges weren't searched for again with spin–orbit coupling, so its gap with that may be too wide."]}}